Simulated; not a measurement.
{"material": "monolayer SnO on TaN(110)", "family": "contacts to monolayer semiconductors", "design": {"channel": "SnO", "contact": "TaN", "face": "(110)"}, "system": "monolayer SnO on TaN(110)", "channel": "SnO", "contact": "TaN", "contact_structure": "rock salt", "contact_face": "(110)", "method": "One unstrained sheet on a slab of the contact, relaxed in r²SCAN+rVV10 by our DFT code, with 0.1 eV of Gaussian smearing, from a structure that the learned potential PET-MAD had chosen and relaxed. The free sheet's HSE06 band edges, with spin–orbit shifts from r²SCAN in VASP, are placed by the electrostatic potential at the sheet's innermost atoms. The values are the cells' weighted mean.", "check_against_measurements": {"summary": "Against published spectra of 18 monolayers on clean conductors (such as those of Bruix et al.), hole barriers were 0.20 eV off (root mean square, and 0.64 at worst), and the change from one channel to another 0.13 eV off, while three monolayer transistors' electron barriers (Xing et al. and Liu et al.) were 0.16 to 0.63 eV under the calculated ones. The change from one contact to another is much less sure: in those spectra it was 0.23 eV off, no better than predicting no change (0.20), and in devices, mostly of thicker flakes that were calculated as one sheet, it was 0.34 eV off against 0.42, a gain that rests on one laboratory's series, with only 5 of 14 large calculated changes measured at half their size or more. One more measured contact gave no result, as its relaxation didn't settle. A later comparison, with one spectrum each of MoSSe, WSSe, PtTe₂, phosphorene, arsenene and PbI₂ (such as that of Sakano et al.), was worse: their hole barriers were 0.38 eV off (0.73 for phosphorene), and a change of channel 0.41 eV, against 0.73 for predicting none. Beyond those, only the dichalcogenides of Mo and W, PtSe₂, InSe and GaSe were compared. The other properties, the metallic compounds and most of the other contacts weren't.", "properties": {"electron barrier": {"bar": "missed, with an error of 0.23 eV in a change of contact in spectra, against 0.20 for predicting no change, though it met the bar in devices and, over all the spectra, for a change of channel", "least_change_taken_as_resolved": "0.45 eV"}, "hole barrier": {"bar": "missed, with an error of 0.23 eV in a change of contact in spectra, against 0.20 for predicting no change, though it met the bar in devices and, over all the spectra, for a change of channel", "least_change_taken_as_resolved": "0.45 eV"}}, "failed": {"a barrier's change between two contacts, against spectra": "an error in a change of 0.23 eV, against a bar of 0.40 and 0.20 for predicting no change, though it beat that against devices"}}, "limits": "This is an ideal, clean and static contact to an undoped sheet, unlike a metal that is evaporated straight onto one. The free sheet's edges are moved rigidly, which leaves out the contact's screening of the gap and the mixing of their states. Barriers read from transistors can be far lower. Only pure Fe, Co and Ni have spin, and no charge density wave is looked for, though a contact's free top layer can relax into one. The sheet can shift one thin slab's work function by up to about 0.3 eV.", "caution": "Some of these results are doubtful; see the notes after them.", "definitions": "The electron barrier is the sheet's conduction edge less the Fermi level, and the hole barrier the Fermi level less its valence edge. The spacing is between the two facing planes of atoms. The work of separation parts the two without letting either relax.", "free_sheet": {"structure": "litharge type", "lattice_A": [3.755, 3.755], "ionisation_energy_eV": 6.131, "electron_affinity_eV": 2.143}, "values": {"electron_barrier_eV": 1.797, "hole_barrier_eV": 2.192, "work_function_of_slab_underside_eV": 4.296, "vacuum_level_change_on_adding_sheet_eV": -0.395, "rigid_work_of_separation_J_per_m2": 1.914, "spacing_between_outer_planes_A": 2.488}, "cells": [{"contact_thickness": "6 planes", "contact_strains": [0.035, 0.001], "area_A2": 140.99, "weight": 0.5, "values": {"electron_barrier_eV": 1.801, "hole_barrier_eV": 2.187, "work_function_of_slab_underside_eV": 4.175, "vacuum_level_change_on_adding_sheet_eV": -0.268, "rigid_work_of_separation_J_per_m2": 1.899, "spacing_between_outer_planes_A": 2.494}, "largest_force_eV_per_A": 0.075, "structure_from_learned_potential": {"cell_A": [[-7.51, 7.51, 0.0], [-11.265, -7.51, 0.0], [0.0, 0.0, 26.448]], "symbols": ["Sn", "Sn", "O", "O", "Sn", "Sn", "O", "O", "Sn", "Sn", "O", "O", "Sn", "Sn", "O", "O", "Sn", "Sn", "O", "O", "Sn", "Sn", "O", "O", "Sn", "Sn", "O", "O", "Sn", "Sn", "O", "O", "Sn", "Sn", "O", "O", "Sn", "Sn", "O", "O", "Ta", "Ta", "Ta", "Ta", "Ta", "Ta", "Ta", "Ta", "Ta", "Ta", "N", "N", "N", "N", "N", "N", "N", "N", "N", "N", "Ta", "Ta", "Ta", "Ta", "Ta", "Ta", "Ta", "Ta", "Ta", "Ta", "N", "N", "N", "N", "N", "N", "N", "N", "N", "N", "Ta", "Ta", "Ta", "Ta", "Ta", "Ta", "Ta", "Ta", "Ta", "Ta", "N", "N", "N", "N", "N", "N", "N", "N", "N", "N", "Ta", "Ta", "Ta", "Ta", "Ta", "Ta", "Ta", "Ta", "Ta", "Ta", "N", "N", "N", "N", "N", "N", "N", "N", "N", "N", "Ta", "Ta", "Ta", "Ta", "Ta", "Ta", "Ta", "Ta", "Ta", "Ta", "N", "N", "N", "N", "N", "N", "N", "N", "N", "N", "Ta", "Ta", "Ta", "Ta", "Ta", "Ta", "Ta", "Ta", "Ta", "Ta", "N", "N", "N", "N", "N", "N", "N", "N", "N", "N"], "positions_A": [[-23.551, 1.23, 19.363], [-21.463, 3.19, 17.059], [-23.331, 3.34, 17.96], [-21.792, 1.112, 17.944], [-19.934, -2.736, 19.381], [-18.176, -0.942, 17.022], [-20.132, -1.064, 18.011], [-17.921, -2.552, 18.358], [-20.105, 0.934, 19.366], [-18.36, 2.863, 17.04], [-19.903, 3.027, 18.634], [-18.323, 0.866, 18.179], [-19.702, 5.122, 19.359], [-17.718, 7.034, 17.228], [-19.691, 7.126, 18.0], [-18.029, 4.95, 17.922], [-15.936, -2.449, 19.28], [-14.13, -0.52, 17.013], [-16.148, -0.73, 17.852], [-13.976, -2.319, 18.179], [-16.365, 1.001, 19.267], [-14.54, 2.893, 17.0], [-16.486, 2.718, 17.941], [-14.388, 1.108, 18.329], [-16.269, 4.831, 19.341], [-14.285, 6.764, 16.444], [-16.329, 6.876, 18.773], [-14.507, 4.654, 18.121], [-12.381, 1.292, 19.369], [-10.523, 3.038, 17.105], [-12.572, 2.885, 17.898], [-10.354, 1.449, 18.444], [-12.66, 4.702, 19.437], [-10.84, 6.544, 17.234], [-12.23, 6.698, 18.78], [-10.699, 4.617, 18.45], [-8.395, 1.361, 19.448], [-6.51, 3.165, 17.013], [-8.486, 3.189, 17.905], [-6.544, 1.428, 18.158], [-14.646, 1.505, 14.482], [-10.546, 2.982, 14.379], [-6.357, 4.52, 14.49], [-13.692, -1.614, 14.453], [-9.285, 0.005, 14.594], [-5.399, 1.435, 14.399], [-12.423, -4.517, 14.691], [-8.094, -2.933, 14.408], [-4.234, -1.506, 14.604], [0.163, 0.106, 14.45], [-3.325, 2.223, 14.539], [-10.193, -3.726, 14.521], [-6.147, -2.274, 14.695], [-2.008, -0.719, 14.491], [-16.629, 0.799, 14.663], [-12.578, 2.245, 14.524], [-8.458, 3.761, 14.5], [-15.657, -2.291, 14.677], [-11.508, -0.781, 14.489], [-7.358, 0.779, 14.666], [-9.773, -5.276, 13.23], [-5.629, -3.737, 13.208], [-9.033, 5.276, 13.291], [-16.151, -0.75, 13.235], [-12.004, 0.725, 13.271], [-7.901, 2.244, 13.211], [-3.764, 3.773, 13.221], [-10.915, -2.29, 13.327], [-6.76, -0.758, 13.138], [-2.607, 0.784, 13.317], [-5.842, 3.043, 13.008], [-12.925, -3.076, 13.04], [-8.898, -1.442, 13.043], [-4.627, -0.068, 13.044], [-11.866, -5.939, 13.036], [-7.694, -4.545, 13.001], [-11.089, 4.579, 13.038], [-6.973, 6.001, 13.019], [-14.067, -0.002, 13.021], [-9.941, 1.424, 13.028], [-12.391, -4.506, 11.464], [-8.261, -3.004, 11.464], [-4.13, -1.502, 11.464], [0.0, 0.0, 11.464], [-14.644, 1.502, 11.464], [-10.514, 3.004, 11.464], [-6.383, 4.506, 11.464], [-13.518, -1.502, 11.464], [-9.387, 0.0, 11.464], [-5.257, 1.502, 11.464], [-8.448, 3.755, 11.64], [-15.583, -2.253, 11.64], [-11.452, -0.751, 11.64], [-7.322, 0.751, 11.64], [-3.192, 2.253, 11.64], [-10.326, -3.755, 11.64], [-6.196, -2.253, 11.64], [-2.065, -0.751, 11.64], [-16.709, 0.751, 11.64], [-12.579, 2.253, 11.64], [-3.755, 3.755, 10.12], [-10.889, -2.253, 10.12], [-6.759, -0.751, 10.12], [-2.628, 0.751, 10.12], [-9.763, -5.257, 10.12], [-5.632, -3.755, 10.12], [-9.012, 5.257, 10.12], [-16.146, -0.751, 10.12], [-12.016, 0.751, 10.12], [-7.885, 2.253, 10.12], [-11.077, 4.506, 9.953], [-6.946, 6.008, 9.953], [-14.081, 0.0, 9.953], [-9.95, 1.502, 9.953], [-5.82, 3.004, 9.953], [-12.954, -3.004, 9.953], [-8.824, -1.502, 9.953], [-4.694, 0.0, 9.953], [-11.828, -6.008, 9.953], [-7.698, -4.506, 9.953], [-6.383, 4.506, 8.331], [-13.518, -1.502, 8.331], [-9.387, 0.0, 8.331], [-5.257, 1.502, 8.331], [-12.391, -4.506, 8.331], [-8.261, -3.004, 8.331], [-4.13, -1.502, 8.331], [-7.51, 7.51, 8.331], [-14.644, 1.502, 8.331], [-10.514, 3.004, 8.331], [-6.196, -2.253, 8.604], [-2.065, -0.751, 8.604], [-16.709, 0.751, 8.604], [-12.579, 2.253, 8.604], [-8.448, 3.755, 8.604], [-15.583, -2.253, 8.604], [-11.452, -0.751, 8.604], [-7.322, 0.751, 8.604], [-3.192, 2.253, 8.604], [-10.326, -3.755, 8.604], [-9.012, 5.257, 7.183], [-16.146, -0.751, 7.183], [-12.016, 0.751, 7.183], [-7.885, 2.253, 7.183], [-3.755, 3.755, 7.183], [-10.889, -2.253, 7.183], [-6.759, -0.751, 7.183], [-2.628, 0.751, 7.183], [-9.763, -5.257, 7.183], [-5.632, -3.755, 7.183], [-8.824, -1.502, 7.0], [-4.694, 0.0, 7.0], [-11.828, -6.008, 7.0], [-7.698, -4.506, 7.0], [-11.077, 4.506, 7.0], [-6.946, 6.008, 7.0], [-14.081, 0.0, 7.0], [-9.95, 1.502, 7.0], [-5.82, 3.004, 7.0], [-12.954, -3.004, 7.0]]}, "structure_after_dft": {"cell_A": [[-7.51, 7.51, 0.0], [-11.265, -7.51, 0.0], [0.0, 0.0, 26.448]], "symbols": ["Sn", "Sn", "O", "O", "Sn", "Sn", "O", "O", "Sn", "Sn", "O", "O", "Sn", "Sn", "O", "O", "Sn", "Sn", "O", "O", "Sn", "Sn", "O", "O", "Sn", "Sn", "O", "O", "Sn", "Sn", "O", "O", "Sn", "Sn", "O", "O", "Sn", "Sn", "O", "O", "Ta", "Ta", "Ta", "Ta", "Ta", "Ta", "Ta", "Ta", "Ta", "Ta", "N", "N", "N", "N", "N", "N", "N", "N", "N", "N", "Ta", "Ta", "Ta", "Ta", "Ta", "Ta", "Ta", "Ta", "Ta", "Ta", "N", "N", "N", "N", "N", "N", "N", "N", "N", "N", "Ta", "Ta", "Ta", "Ta", "Ta", "Ta", "Ta", "Ta", "Ta", "Ta", "N", "N", "N", "N", "N", "N", "N", "N", "N", "N", "Ta", "Ta", "Ta", "Ta", "Ta", "Ta", "Ta", "Ta", "Ta", "Ta", "N", "N", "N", "N", "N", "N", "N", "N", "N", "N", "Ta", "Ta", "Ta", "Ta", "Ta", "Ta", "Ta", "Ta", "Ta", "Ta", "N", "N", "N", "N", "N", "N", "N", "N", "N", "N", "Ta", "Ta", "Ta", "Ta", "Ta", "Ta", "Ta", "Ta", "Ta", "Ta", "N", "N", "N", "N", "N", "N", "N", "N", "N", "N"], "positions_A": [[-23.54, 1.05, 19.322], [-21.48, 2.995, 17.047], [-23.346, 3.107, 18.089], [-21.766, 0.864, 17.978], [-19.884, -2.87, 19.357], [-18.068, -1.12, 16.989], [-20.073, -1.24, 17.941], [-17.88, -2.678, 18.466], [-20.065, 0.713, 19.382], [-18.268, 2.54, 17.076], [-19.835, 2.773, 18.62], [-18.244, 0.617, 18.286], [-19.62, 4.857, 19.383], [-17.65, 6.778, 17.204], [-19.578, 6.884, 18.068], [-17.925, 4.734, 17.961], [-15.91, -2.638, 19.36], [-14.03, -0.788, 17.052], [-16.057, -0.938, 17.885], [-13.929, -2.538, 18.271], [-16.266, 0.76, 19.314], [-14.447, 2.663, 17.062], [-16.42, 2.459, 18.002], [-14.27, 0.879, 18.358], [-16.228, 4.633, 19.388], [-14.026, 6.896, 16.675], [-16.276, 6.688, 18.786], [-14.472, 4.359, 18.236], [-12.282, 1.071, 19.389], [-10.469, 2.867, 17.105], [-12.478, 2.69, 17.96], [-10.264, 1.274, 18.417], [-12.62, 4.555, 19.416], [-10.757, 6.356, 17.151], [-12.393, 6.531, 18.537], [-10.682, 4.513, 18.396], [-8.386, 1.161, 19.463], [-6.482, 3.078, 16.98], [-8.451, 3.09, 17.863], [-6.586, 1.254, 18.141], [-14.611, 1.505, 14.44], [-10.642, 2.966, 14.379], [-6.232, 4.58, 14.519], [-13.661, -1.622, 14.423], [-9.309, 0.023, 14.526], [-5.498, 1.391, 14.449], [-12.12, -4.442, 14.618], [-8.196, -2.958, 14.42], [-4.3, -1.522, 14.542], [0.253, 0.119, 14.445], [-3.285, 2.243, 14.477], [-10.092, -3.695, 14.712], [-6.264, -2.308, 14.674], [-1.999, -0.674, 14.507], [-16.53, 0.809, 14.684], [-12.639, 2.244, 14.585], [-8.422, 3.75, 14.464], [-15.569, -2.268, 14.762], [-11.488, -0.78, 14.415], [-7.432, 0.729, 14.768], [-9.813, -5.286, 13.282], [-5.502, -3.669, 13.265], [-9.016, 5.279, 13.388], [-16.207, -0.773, 13.261], [-11.947, 0.783, 13.277], [-7.83, 2.201, 13.274], [-3.768, 3.794, 13.271], [-10.932, -2.372, 13.331], [-6.705, -0.714, 13.229], [-2.63, 0.804, 13.354], [-5.807, 3.059, 13.025], [-12.962, -3.074, 12.999], [-8.856, -1.473, 13.057], [-4.571, -0.009, 13.008], [-11.927, -5.969, 13.025], [-7.66, -4.474, 13.066], [-10.979, 4.595, 12.998], [-7.028, 5.946, 13.012], [-14.06, 0.001, 13.044], [-9.86, 1.468, 13.028], [-12.391, -4.506, 11.462], [-8.261, -3.004, 11.462], [-4.13, -1.502, 11.462], [0.0, 0.0, 11.462], [-14.644, 1.502, 11.462], [-10.514, 3.004, 11.462], [-6.383, 4.506, 11.462], [-13.518, -1.502, 11.462], [-9.387, 0.0, 11.462], [-5.257, 1.502, 11.462], [-8.448, 3.755, 11.636], [-15.583, -2.253, 11.636], [-11.452, -0.751, 11.636], [-7.322, 0.751, 11.636], [-3.192, 2.253, 11.636], [-10.326, -3.755, 11.636], [-6.196, -2.253, 11.636], [-2.065, -0.751, 11.636], [-16.709, 0.751, 11.636], [-12.579, 2.253, 11.636], [-3.755, 3.755, 10.122], [-10.889, -2.253, 10.122], [-6.759, -0.751, 10.122], [-2.628, 0.751, 10.122], [-9.763, -5.257, 10.122], [-5.632, -3.755, 10.122], [-9.012, 5.257, 10.122], [-16.146, -0.751, 10.122], [-12.016, 0.751, 10.122], [-7.885, 2.253, 10.122], [-11.077, 4.506, 9.924], [-6.946, 6.008, 9.924], [-14.081, 0.0, 9.924], [-9.95, 1.502, 9.924], [-5.82, 3.004, 9.924], [-12.954, -3.004, 9.924], [-8.824, -1.502, 9.924], [-4.694, 0.0, 9.924], [-11.828, -6.008, 9.924], [-7.698, -4.506, 9.924], [-6.383, 4.506, 8.25], [-13.518, -1.502, 8.25], [-9.387, 0.0, 8.25], [-5.257, 1.502, 8.25], [-12.391, -4.506, 8.25], [-8.261, -3.004, 8.25], [-4.13, -1.502, 8.25], [-7.51, 7.51, 8.25], [-14.644, 1.502, 8.25], [-10.514, 3.004, 8.25], [-6.196, -2.253, 8.551], [-2.065, -0.751, 8.551], [-16.709, 0.751, 8.551], [-12.579, 2.253, 8.551], [-8.448, 3.755, 8.551], [-15.583, -2.253, 8.551], [-11.452, -0.751, 8.551], [-7.322, 0.751, 8.551], [-3.192, 2.253, 8.551], [-10.326, -3.755, 8.551], [-9.012, 5.257, 7.183], [-16.146, -0.751, 7.183], [-12.016, 0.751, 7.183], [-7.885, 2.253, 7.183], [-3.755, 3.755, 7.183], [-10.889, -2.253, 7.183], [-6.759, -0.751, 7.183], [-2.628, 0.751, 7.183], [-9.763, -5.257, 7.183], [-5.632, -3.755, 7.183], [-8.824, -1.502, 6.941], [-4.694, 0.0, 6.941], [-11.828, -6.008, 6.941], [-7.698, -4.506, 6.941], [-11.077, 4.506, 6.941], [-6.946, 6.008, 6.941], [-14.081, 0.0, 6.941], [-9.95, 1.502, 6.941], [-5.82, 3.004, 6.941], [-12.954, -3.004, 6.941]]}}, {"contact_thickness": "7 planes", "contact_strains": [0.035, 0.001], "area_A2": 140.99, "weight": 0.5, "values": {"electron_barrier_eV": 1.792, "hole_barrier_eV": 2.196, "work_function_of_slab_underside_eV": 4.418, "vacuum_level_change_on_adding_sheet_eV": -0.522, "rigid_work_of_separation_J_per_m2": 1.93, "spacing_between_outer_planes_A": 2.482}, "largest_force_eV_per_A": 0.024, "structure_from_learned_potential": {"cell_A": [[-7.51, 7.51, 0.0], [-11.265, -7.51, 0.0], [0.0, 0.0, 27.973]], "symbols": ["Sn", "Sn", "O", "O", "Sn", "Sn", "O", "O", "Sn", "Sn", "O", "O", "Sn", "Sn", "O", "O", "Sn", "Sn", "O", "O", "Sn", "Sn", "O", "O", "Sn", "Sn", "O", "O", "Sn", "Sn", "O", "O", "Sn", "Sn", "O", "O", "Sn", "Sn", "O", "O", "Ta", "Ta", "Ta", "Ta", "Ta", "Ta", "Ta", "Ta", "Ta", "Ta", "N", "N", "N", "N", "N", "N", "N", "N", "N", "N", "Ta", "Ta", "Ta", "Ta", "Ta", "Ta", "Ta", "Ta", "Ta", "Ta", "N", "N", "N", "N", "N", "N", "N", "N", "N", "N", "Ta", "Ta", "Ta", "Ta", "Ta", "Ta", "Ta", "Ta", "Ta", "Ta", "N", "N", "N", "N", "N", "N", "N", "N", "N", "N", "Ta", "Ta", "Ta", "Ta", "Ta", "Ta", "Ta", "Ta", "Ta", "Ta", "N", "N", "N", "N", "N", "N", "N", "N", "N", "N", "Ta", "Ta", "Ta", "Ta", "Ta", "Ta", "Ta", "Ta", "Ta", "Ta", "N", "N", "N", "N", "N", "N", "N", "N", "N", "N", "Ta", "Ta", "Ta", "Ta", "Ta", "Ta", "Ta", "Ta", "Ta", "Ta", "N", "N", "N", "N", "N", "N", "N", "N", "N", "N", "Ta", "Ta", "Ta", "Ta", "Ta", "Ta", "Ta", "Ta", "Ta", "Ta", "N", "N", "N", "N", "N", "N", "N", "N", "N", "N"], "positions_A": [[-22.351, 2.155, 20.826], [-20.559, 4.074, 18.516], [-22.566, 3.858, 19.38], [-20.399, 2.273, 19.698], [-19.013, -1.99, 20.919], [-17.28, -0.079, 18.548], [-18.821, 0.103, 20.175], [-17.237, -2.057, 19.728], [-18.609, 2.197, 20.871], [-16.624, 4.093, 18.73], [-18.604, 4.21, 19.476], [-16.955, 2.009, 19.422], [-18.79, 5.855, 20.881], [-16.927, 7.617, 18.643], [-18.975, 7.455, 19.419], [-16.757, 6.007, 19.959], [-15.275, -1.915, 20.794], [-13.438, -0.053, 18.521], [-15.4, -0.215, 19.443], [-13.295, -1.816, 19.858], [-15.186, 1.877, 20.847], [-13.167, 3.818, 17.962], [-15.237, 3.919, 20.28], [-13.408, 1.7, 19.651], [-14.812, 5.907, 20.973], [-12.925, 7.745, 18.565], [-14.894, 7.766, 19.462], [-12.959, 5.986, 19.677], [-11.567, 1.751, 20.969], [-9.739, 3.613, 18.779], [-11.133, 3.749, 20.322], [-9.599, 1.672, 19.993], [-11.208, 5.788, 20.912], [-9.124, 7.772, 18.627], [-10.983, 7.92, 19.539], [-9.445, 5.689, 19.504], [-7.577, 1.837, 20.938], [-5.828, 3.637, 18.572], [-7.78, 3.52, 19.579], [-5.566, 2.043, 19.922], [-14.457, 1.581, 15.952], [-10.597, 3.009, 16.155], [-6.244, 4.612, 15.987], [-13.521, -1.507, 16.043], [-9.4, -0.014, 15.927], [-5.254, 1.514, 16.036], [-12.588, -4.626, 16.003], [-8.141, -2.99, 16.125], [-4.197, -1.547, 15.923], [-0.155, -0.039, 16.24], [-3.281, 2.208, 16.208], [-10.388, -3.795, 16.042], [-6.194, -2.211, 16.158], [-2.199, -0.798, 16.134], [-16.584, 0.787, 16.056], [-12.511, 2.245, 16.236], [-8.394, 3.787, 16.037], [-15.524, -2.198, 16.194], [-11.439, -0.765, 16.075], [-7.341, 0.766, 16.063], [-9.774, -5.286, 14.86], [-5.634, -3.774, 14.66], [-8.99, 5.272, 14.793], [-16.146, -0.746, 14.754], [-12.009, 0.756, 14.743], [-7.898, 2.282, 14.796], [-3.761, 3.761, 14.766], [-10.882, -2.29, 14.797], [-6.792, -0.74, 14.727], [-2.652, 0.759, 14.728], [-5.839, 3.009, 14.548], [-12.943, -3.01, 14.556], [-8.824, -1.578, 14.553], [-4.736, 0.043, 14.54], [-11.791, -6.094, 14.584], [-7.77, -4.444, 14.568], [-11.02, 4.42, 14.567], [-6.973, 6.086, 14.561], [-14.069, -0.044, 14.539], [-9.962, 1.576, 14.572], [-12.391, -4.506, 12.972], [-8.261, -3.004, 12.972], [-4.13, -1.502, 12.972], [0.0, 0.0, 12.972], [-14.644, 1.502, 12.972], [-10.514, 3.004, 12.972], [-6.383, 4.506, 12.972], [-13.518, -1.502, 12.972], [-9.387, 0.0, 12.972], [-5.257, 1.502, 12.972], [-8.448, 3.755, 13.21], [-15.583, -2.253, 13.21], [-11.452, -0.751, 13.21], [-7.322, 0.751, 13.21], [-3.192, 2.253, 13.21], [-10.326, -3.755, 13.21], [-6.196, -2.253, 13.21], [-2.065, -0.751, 13.21], [-16.709, 0.751, 13.21], [-12.579, 2.253, 13.21], [-3.755, 3.755, 11.714], [-10.889, -2.253, 11.714], [-6.759, -0.751, 11.714], [-2.628, 0.751, 11.714], [-9.763, -5.257, 11.714], [-5.632, -3.755, 11.714], [-9.012, 5.257, 11.714], [-16.146, -0.751, 11.714], [-12.016, 0.751, 11.714], [-7.885, 2.253, 11.714], [-11.077, 4.506, 11.444], [-6.946, 6.008, 11.444], [-14.081, 0.0, 11.444], [-9.95, 1.502, 11.444], [-5.82, 3.004, 11.444], [-12.954, -3.004, 11.444], [-8.824, -1.502, 11.444], [-4.694, 0.0, 11.444], [-11.828, -6.008, 11.444], [-7.698, -4.506, 11.444], [-6.383, 4.506, 9.956], [-13.518, -1.502, 9.956], [-9.387, 0.0, 9.956], [-5.257, 1.502, 9.956], [-12.391, -4.506, 9.956], [-8.261, -3.004, 9.956], [-4.13, -1.502, 9.956], [-7.51, 7.51, 9.956], [-14.644, 1.502, 9.956], [-10.514, 3.004, 9.956], [-6.196, -2.253, 10.068], [-2.065, -0.751, 10.068], [-16.709, 0.751, 10.068], [-12.579, 2.253, 10.068], [-8.448, 3.755, 10.068], [-15.583, -2.253, 10.068], [-11.452, -0.751, 10.068], [-7.322, 0.751, 10.068], [-3.192, 2.253, 10.068], [-10.326, -3.755, 10.068], [-9.012, 5.257, 8.332], [-16.146, -0.751, 8.332], [-12.016, 0.751, 8.332], [-7.885, 2.253, 8.332], [-3.755, 3.755, 8.332], [-10.889, -2.253, 8.332], [-6.759, -0.751, 8.332], [-2.628, 0.751, 8.332], [-9.763, -5.257, 8.332], [-5.632, -3.755, 8.332], [-8.824, -1.502, 8.535], [-4.694, 0.0, 8.535], [-11.828, -6.008, 8.535], [-7.698, -4.506, 8.535], [-11.077, 4.506, 8.535], [-6.946, 6.008, 8.535], [-14.081, 0.0, 8.535], [-9.95, 1.502, 8.535], [-5.82, 3.004, 8.535], [-12.954, -3.004, 8.535], [-4.13, -1.502, 7.16], [0.0, 0.0, 7.16], [-14.644, 1.502, 7.16], [-10.514, 3.004, 7.16], [-6.383, 4.506, 7.16], [-13.518, -1.502, 7.16], [-9.387, 0.0, 7.16], [-5.257, 1.502, 7.16], [-12.391, -4.506, 7.16], [-8.261, -3.004, 7.16], [-11.452, -0.751, 7.0], [-7.322, 0.751, 7.0], [-3.192, 2.253, 7.0], [-10.326, -3.755, 7.0], [-6.196, -2.253, 7.0], [-2.065, -0.751, 7.0], [-16.709, 0.751, 7.0], [-12.579, 2.253, 7.0], [-8.448, 3.755, 7.0], [-15.583, -2.253, 7.0]]}, "structure_after_dft": {"cell_A": [[-7.51, 7.51, 0.0], [-11.265, -7.51, 0.0], [0.0, 0.0, 27.973]], "symbols": ["Sn", "Sn", "O", "O", "Sn", "Sn", "O", "O", "Sn", "Sn", "O", "O", "Sn", "Sn", "O", "O", "Sn", "Sn", "O", "O", "Sn", "Sn", "O", "O", "Sn", "Sn", "O", "O", "Sn", "Sn", "O", "O", "Sn", "Sn", "O", "O", "Sn", "Sn", "O", "O", "Ta", "Ta", "Ta", "Ta", "Ta", "Ta", "Ta", "Ta", "Ta", "Ta", "N", "N", "N", "N", "N", "N", "N", "N", "N", "N", "Ta", "Ta", "Ta", "Ta", "Ta", "Ta", "Ta", "Ta", "Ta", "Ta", "N", "N", "N", "N", "N", "N", "N", "N", "N", "N", "Ta", "Ta", "Ta", "Ta", "Ta", "Ta", "Ta", "Ta", "Ta", "Ta", "N", "N", "N", "N", "N", "N", "N", "N", "N", "N", "Ta", "Ta", "Ta", "Ta", "Ta", "Ta", "Ta", "Ta", "Ta", "Ta", "N", "N", "N", "N", "N", "N", "N", "N", "N", "N", "Ta", "Ta", "Ta", "Ta", "Ta", "Ta", "Ta", "Ta", "Ta", "Ta", "N", "N", "N", "N", "N", "N", "N", "N", "N", "N", "Ta", "Ta", "Ta", "Ta", "Ta", "Ta", "Ta", "Ta", "Ta", "Ta", "N", "N", "N", "N", "N", "N", "N", "N", "N", "N", "Ta", "Ta", "Ta", "Ta", "Ta", "Ta", "Ta", "Ta", "Ta", "Ta", "N", "N", "N", "N", "N", "N", "N", "N", "N", "N"], "positions_A": [[-22.433, 2.291, 20.843], [-20.637, 4.173, 18.5], [-22.648, 3.986, 19.408], [-20.462, 2.432, 19.784], [-19.104, -1.826, 20.906], [-17.266, 0.005, 18.545], [-18.891, 0.259, 20.135], [-17.29, -1.938, 19.788], [-18.638, 2.319, 20.878], [-16.686, 4.188, 18.657], [-18.632, 4.285, 19.444], [-16.96, 2.146, 19.45], [-18.813, 5.911, 20.87], [-16.961, 7.694, 18.629], [-18.982, 7.464, 19.378], [-16.752, 6.033, 19.907], [-15.3, -1.818, 20.858], [-13.435, -0.051, 18.489], [-15.397, -0.098, 19.523], [-13.317, -1.77, 19.983], [-15.196, 1.96, 20.812], [-13.406, 3.663, 18.188], [-15.079, 3.993, 20.072], [-13.373, 1.753, 19.658], [-14.829, 5.977, 20.938], [-12.994, 7.888, 18.598], [-14.957, 7.868, 19.498], [-12.979, 6.174, 19.75], [-11.561, 1.863, 20.984], [-9.798, 3.757, 18.732], [-11.176, 3.845, 20.312], [-9.666, 1.753, 19.968], [-11.225, 5.9, 20.911], [-9.188, 8.014, 18.593], [-11.022, 8.088, 19.546], [-9.53, 5.799, 19.484], [-7.652, 1.967, 20.931], [-5.908, 3.811, 18.582], [-7.868, 3.653, 19.596], [-5.655, 2.167, 19.909], [-14.406, 1.61, 15.962], [-10.602, 2.991, 16.072], [-6.245, 4.641, 15.953], [-13.658, -1.574, 16.049], [-9.259, 0.037, 15.912], [-5.311, 1.491, 15.968], [-12.64, -4.634, 15.963], [-8.086, -2.988, 16.077], [-4.188, -1.562, 15.942], [-0.268, -0.065, 16.182], [-3.372, 2.201, 16.172], [-10.392, -3.84, 16.054], [-6.133, -2.199, 16.177], [-2.286, -0.814, 16.22], [-16.603, 0.778, 16.03], [-12.476, 2.275, 16.263], [-8.414, 3.77, 15.968], [-15.591, -2.22, 16.275], [-11.473, -0.763, 16.007], [-7.273, 0.764, 16.131], [-9.764, -5.306, 14.864], [-5.675, -3.786, 14.734], [-8.955, 5.347, 14.858], [-16.16, -0.764, 14.78], [-12.056, 0.763, 14.784], [-7.946, 2.227, 14.777], [-3.704, 3.791, 14.772], [-10.873, -2.294, 14.908], [-6.892, -0.809, 14.767], [-2.586, 0.77, 14.783], [-5.84, 3.006, 14.576], [-12.875, -2.938, 14.534], [-8.918, -1.588, 14.526], [-4.734, -0.029, 14.585], [-11.727, -6.073, 14.562], [-7.814, -4.484, 14.528], [-11.028, 4.476, 14.57], [-6.952, 6.077, 14.52], [-14.105, -0.069, 14.542], [-10.035, 1.544, 14.562], [-12.391, -4.506, 12.999], [-8.261, -3.004, 12.999], [-4.13, -1.502, 12.999], [0.0, 0.0, 12.999], [-14.644, 1.502, 12.999], [-10.514, 3.004, 12.999], [-6.383, 4.506, 12.999], [-13.518, -1.502, 12.999], [-9.387, 0.0, 12.999], [-5.257, 1.502, 12.999], [-8.448, 3.755, 13.201], [-15.583, -2.253, 13.201], [-11.452, -0.751, 13.201], [-7.322, 0.751, 13.201], [-3.192, 2.253, 13.201], [-10.326, -3.755, 13.201], [-6.196, -2.253, 13.201], [-2.065, -0.751, 13.201], [-16.709, 0.751, 13.201], [-12.579, 2.253, 13.201], [-3.755, 3.755, 11.666], [-10.889, -2.253, 11.666], [-6.759, -0.751, 11.666], [-2.628, 0.751, 11.666], [-9.763, -5.257, 11.666], [-5.632, -3.755, 11.666], [-9.012, 5.257, 11.666], [-16.146, -0.751, 11.666], [-12.016, 0.751, 11.666], [-7.885, 2.253, 11.666], [-11.077, 4.506, 11.446], [-6.946, 6.008, 11.446], [-14.081, 0.0, 11.446], [-9.95, 1.502, 11.446], [-5.82, 3.004, 11.446], [-12.954, -3.004, 11.446], [-8.824, -1.502, 11.446], [-4.694, 0.0, 11.446], [-11.828, -6.008, 11.446], [-7.698, -4.506, 11.446], [-6.383, 4.506, 9.922], [-13.518, -1.502, 9.922], [-9.387, 0.0, 9.922], [-5.257, 1.502, 9.922], [-12.391, -4.506, 9.922], [-8.261, -3.004, 9.922], [-4.13, -1.502, 9.922], [-7.51, 7.51, 9.922], [-14.644, 1.502, 9.922], [-10.514, 3.004, 9.922], [-6.196, -2.253, 10.104], [-2.065, -0.751, 10.104], [-16.709, 0.751, 10.104], [-12.579, 2.253, 10.104], [-8.448, 3.755, 10.104], [-15.583, -2.253, 10.104], [-11.452, -0.751, 10.104], [-7.322, 0.751, 10.104], [-3.192, 2.253, 10.104], [-10.326, -3.755, 10.104], [-9.012, 5.257, 8.473], [-16.146, -0.751, 8.473], [-12.016, 0.751, 8.473], [-7.885, 2.253, 8.473], [-3.755, 3.755, 8.473], [-10.889, -2.253, 8.473], [-6.759, -0.751, 8.473], [-2.628, 0.751, 8.473], [-9.763, -5.257, 8.473], [-5.632, -3.755, 8.473], [-8.824, -1.502, 8.423], [-4.694, 0.0, 8.423], [-11.828, -6.008, 8.423], [-7.698, -4.506, 8.423], [-11.077, 4.506, 8.423], [-6.946, 6.008, 8.423], [-14.081, 0.0, 8.423], [-9.95, 1.502, 8.423], [-5.82, 3.004, 8.423], [-12.954, -3.004, 8.423], [-4.13, -1.502, 7.159], [0.0, 0.0, 7.159], [-14.644, 1.502, 7.159], [-10.514, 3.004, 7.159], [-6.383, 4.506, 7.159], [-13.518, -1.502, 7.159], [-9.387, 0.0, 7.159], [-5.257, 1.502, 7.159], [-12.391, -4.506, 7.159], [-8.261, -3.004, 7.159], [-11.452, -0.751, 7.058], [-7.322, 0.751, 7.058], [-3.192, 2.253, 7.058], [-10.326, -3.755, 7.058], [-6.196, -2.253, 7.058], [-2.065, -0.751, 7.058], [-16.709, 0.751, 7.058], [-12.579, 2.253, 7.058], [-8.448, 3.755, 7.058], [-15.583, -2.253, 7.058]]}}], "notes_on_the_results": {"notes": ["in the first cell, the atoms of the sheet's lowest plane lie from 2.13 to 2.66 Å over the contact's top plane, and the barriers are means over places that differ by up to 0.40 eV", "in the second cell, the atoms of the sheet's lowest plane lie from 2.12 to 2.66 Å over the contact's top plane, and the barriers are means over places that differ by up to 0.28 eV", "a bond in the sheet has changed by over 10%, so the barriers only say where the free sheet's edges would lie"]}, "run_times": ["starting structure from the learned potential PET-MAD, 2 runs (160 to 180 atoms): 149 to 156 s each on 16 vCPUs (AMD EPYC).", "r²SCAN+rVV10 relaxation in our DFT code, 2 runs (160 to 180 atoms): 1,883 to 2,440 s each on 60 vCPUs (AMD EPYC).", "r²SCAN+rVV10 single point in our DFT code, 2 runs (160 to 180 atoms): 154 to 286 s each on 60 vCPUs (AMD EPYC).", "r²SCAN+rVV10 single points on the whole and its two parts in our DFT code, 2 runs (160 to 180 atoms): 187 to 326 s each on 60 vCPUs (AMD EPYC)."]}